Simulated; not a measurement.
{"formula": "Zr2ZnC", "space_group": "R-3m", "property": "plasma frequency and Fermi velocity", "method": {"name": "r²SCAN", "program": "The DFT code and BoltzTraP2 26.3.1", "known_error": "In our tests on 28 metals, its plasma frequencies missed the measured ones by 13% in the median and were mostly too high, most of all in the magnets Fe and FeSn, at 1.7 and 2.6 times the measured."}, "notes": ["BoltzTraP2 interpolated the bands from 319 irreducible k-points. The sums over the Fermi surface are at 300 K, without spin–orbit coupling. The plasma frequency is Drude's, unscreened. All electrons are taken to have one mean free path λ, which isn't calculated. Correlations that make electrons heavier are left out."], "structure": {"cell": {"a": 3.322, "c": 20.945}, "sites": [["Zr", "6c", 0, 0, 0.2278], ["Zn", "3a", 0, 0, 0], ["C", "3b", 0, 0, 0.5]], "relaxed_in": "r²SCAN", "starting_structure": "a calculated one from the Alexandria database"}, "values": {"plasma_frequency_eV": 3.71, "rms_fermi_velocity_1e5_m_per_s": 5.27, "resistivity_times_mean_free_path_1e-16_ohm_m2": 19.1, "lowest_plasma_frequency_eV": 2.87, "highest_plasma_frequency_eV": 4.07, "resistivity_times_mean_free_path_along_best_axis_1e-16_ohm_m2": 16.0, "resistivity_times_mean_free_path_along_worst_axis_1e-16_ohm_m2": 31.5}, "ground_state": {"method": "r²SCAN", "program": "dft", "energy_above_hull_meV_per_atom": 57, "magnetic_order": "none"}, "notes_on_the_results": {"notes": ["The plasma frequency is 4.07 eV in the ab plane and 2.87 along c, with a root mean square of 3.71. On their own k-mesh, these sums have 0.32 states per eV and atom at the Fermi level.", "The resistivity times λ is 16.0 × 10⁻¹⁶ Ω m² in the ab plane and 31.5 along c, with a harmonic mean of 19.1.", "The remaining notes are on the crystal's structure and ground state.", "Another structure of this formula, one from Alexandria in space group Cmcm, lies 45 meV per atom below the crystal."]}, "run_times": {"this_property": ["r²SCAN single point with band energies, 3 runs (4 atoms, 722 k-points): from 9 s (bands at 320 k-points) to 14 s (bands at 319 k-points) on 4 vCPUs (Intel Xeon), summing to 37 s.", "BoltzTraP2, band interpolation and Boltzmann transport, 2 runs (4 atoms, 3 bands): 5 s (319 irreducible k-points) and 7 s (132 irreducible k-points) on 4 vCPUs (AMD EPYC).", "Together these used 3.3 vCPU-minutes."]}}